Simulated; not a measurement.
{"formula": "La3Rh4Ge4", "space_group": "Immm", "property": "relaxed structure and formation energy", "method": {"name": "r²SCAN", "program": "dft", "known_error": "On alloys and other crystals with few anions or none in our tests, it missed measured formation enthalpies by 0.05 eV per atom and volumes by 1.5% on average. Its competing phases and elements may have used one too. Put on one zero, their energies agreed within 0.13 meV per atom in nine of ten, but about one magnetic run in fifty ended in another state."}, "notes": ["A learned potential took the relaxation's first steps, and DFT finished it. No distortion of lower symmetry was looked for, except any that an order of spins or orbitals brings, so the crystal may be unstable against one.", "The hull is built from a list of measured and predicted phases of these elements, in the same method. Most of those were relaxed by a learned potential and then loosely by DFT, which in a few left the potential's cell as it was.", "In our tests the cohesive energies of 22 transition metals missed by 0.4 eV per atom on average, and a compound carries its elements' errors in proportion.", "The states at the Fermi level are averaged over about 0.1 eV.", "A label such as La1 counts that element's sites, in the structure's order.", "The formation energy is relative to double hcp La, fcc Rh and diamond Ge.", "Our list of phases has no other structure of this formula, so none was compared."], "structure": {"cell": {"a": 4.19, "b": 4.246, "c": 25.354}, "sites": [["La", "2a", 0, 0, 0], ["La", "4j", 0.5, 0, 0.3556], ["Rh", "4i", 0, 0, 0.2498], ["Rh", "4j", 0.5, 0, 0.1006], ["Ge", "4i", 0, 0, 0.4506], ["Ge", "4j", 0.5, 0, 0.1989]], "relaxed_in": "r²SCAN", "before_relaxation": {"source": "a calculated one from the Materials Project", "space_group": "Immm", "cell": {"a": 4.191, "b": 4.249, "c": 25.341}, "sites": [["La", "2a", 0, 0, 0], ["La", "4j", 0.5, 0, 0.3559], ["Rh", "4i", 0, 0, 0.2499], ["Rh", "4j", 0.5, 0, 0.1009], ["Ge", "4i", 0, 0, 0.4505], ["Ge", "4j", 0.5, 0, 0.1991]]}}, "values": {"formation_energy_eV_per_atom": -0.993, "energy_above_hull_meV_per_atom": 0, "cohesive_energy_eV_per_atom": 5.45, "band_gap_eV": 0.0, "states_at_fermi_level_per_eV_per_atom": 0.48, "unenhanced_sommerfeld_coefficient_mJ_per_K2_per_mol_of_atoms": 1.14, "density_g_per_cm3": 8.24, "volume_Å3_per_atom": 20.5, "magnetic_order": "none", "dimensions_of_bonding": 3, "is_polar": false, "nearest_neighbours_Å": {"Rh–Ge": 2.46, "La–Rh": 3.18, "La–Ge": 3.19}, "neighbours": {"La1": "8 Ge at 3.23 Å and 4 Rh at 3.30 Å", "La2": "8 Rh (4 at 3.18, 2 at 3.40 and 2 at 3.41 Å) and 6 Ge (2 at 3.19 and 4 at 3.29 Å)", "Rh1": "4 Ge (2 at 2.46 and 2 at 2.49 Å), 4 Rh at 2.98 Å and 4 La (2 at 3.40 and 2 at 3.41 Å)", "Rh2": "3 Ge at 2.49 Å and 6 La (4 at 3.18 and 2 at 3.30 Å)", "Ge1": "2 Rh at 2.49 Å, 1 Ge at 2.50 Å and 6 La (2 at 3.19 and 4 at 3.23 Å)", "Ge2": "5 Rh (2 at 2.46 and 3 at 2.49 Å) and 4 La at 3.29 Å"}, "lowest_mixture_of_other_formulas": [{"formula": "LaRhGe", "space_group": "P2_1/c", "share_of_atoms": 0.545, "formation_energy_eV_per_atom": -0.985, "structure_is_from": "Alexandria"}, {"formula": "LaRh2Ge2", "space_group": "I4/mmm", "share_of_atoms": 0.455, "formation_energy_eV_per_atom": -0.967, "structure_is_from": "the Materials Project"}], "energy_above_that_mixture_meV_per_atom": -17}, "measured": ["Measured: density 8.32 g/cm³ (U3Ni4Si4 type)."], "notes_on_the_results": {"notes": ["The relaxed crystal is itself among the listed phases, one from the Materials Project, and the Materials Project or the COD lists a sample in its space group.", "No lower state came from starting with parallel or opposed spins."]}, "run_times": {"relaxation_and_ground_state": ["r²SCAN single point, 8 runs (11 atoms): from 10 s (200 k-points, light settings) to 30 s (400 k-points) on 4 vCPUs (AMD EPYC), summing to 2.5 min.", "r²SCAN single point, 4 runs (22 atoms, spin-polarised, light settings): from 15 s to 24 s (both of those: 100 k-points) on 16 vCPUs (AMD EPYC), summing to 79 s.", "r²SCAN relaxation (11 atoms, 200 k-points, 5 steps): 14 s on 16 vCPUs (AMD EPYC).", "r²SCAN single point with band energies (11 atoms, 200 k-points, bands at 174 k-points): 9 s on 16 vCPUs (AMD EPYC).", "Together these used 37 vCPU-minutes."]}}